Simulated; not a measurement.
{"formula": "HfTiZn", "space_group": "P4/mmm", "property": "optical response and colour of a metal", "method": {"name": "r²SCAN", "program": "dft", "known_error": "In our tests on 21 metals, its reflectance near 633 nm missed the measured one by 4 percentage points in the median, but by 19 to 28 in copper, TiN and AuAl₂, and in an earlier test by 38 in VN."}, "notes": ["The spectrum is that of independent particles, without local fields or spin–orbit coupling. The free electrons' damping isn't calculated, but taken as 0.1 eV. The transitions between bands are smeared by 0.1 eV, and their lifetimes, which would smooth peaks and dips, are left out.", "A reflectance is a flat surface's at normal incidence, and the colour is that of its mirror reflection in daylight. They and ε are means over polarisations. The film is free-standing and has that mean ε, and the sunlight is AM1.5G. The sphere is far smaller than the wavelength, and a value for a range is a mean over photon energy.", "The lowest plasmon is taken as the first energy at which ε₁ rises through zero with an ε₂ under 2, or under 5 if that zero is sharp. The strongest peak of energy loss can lie far higher. Over 8 eV ε₁ often grazes zero, so the plasmon can be many eV wide, and another zero could have counted. Its energy hasn't been tested against measurement."], "caution": "The crystal's structure or ground state is in some doubt; see the notes after the results.", "structure": {"cell": {"a": 3.151, "c": 10.768}, "sites": [["Hf", "2g", 0, 0, 0.3298], ["Ti", "2h", 0.5, 0.5, 0.1511], ["Zn", "1a", 0, 0, 0], ["Zn", "1d", 0.5, 0.5, 0.5]], "relaxed_in": "r²SCAN", "starting_structure": "a calculated one from the Open Quantum Materials Database"}, "values": {"unscreened_plasma_energy_of_free_electrons_eV": 3.7, "least_unscreened_plasma_energy_over_polarisations_eV": 2.69, "polarisation_of_plasmon_and_onset": "across c", "lowest_plasmon_eV": 16.06, "interband_onset_eV": null, "reflectance_percent": {"450 nm": 55, "550 nm": 59, "633 nm": 55, "650 nm": 53}, "permittivity_at_633_nm": {"ε1": 8.6, "ε2": 27}, "interband_ε2": {"0.5 eV": 28, "0.75 eV": 21, "1 eV": 26, "1.25 eV": 25, "1.5 eV": 25, "2 eV": 28, "3 eV": 13, "5 eV": 7.7}, "colour_CIELAB": {"L*": 81, "a*": -2, "b*": 2, "C*": 3}, "sunlight_absorbed_by_an_opaque_piece_percent": 45, "daylight_through_a_10_nm_film_percent": 17, "width_of_hyperbolic_range_eV": 0.0, "absorption_of_a_small_sphere_in_water_um2_per_um3": {"400 to 700 nm": 14, "700 to 1350 nm": 4.6}, "mean_interband_ε2_from_800_to_2500_nm": 25}, "ground_state": {"method": "r²SCAN", "program": "dft", "energy_above_hull_meV_per_atom": 18, "magnetic_order": "none"}, "notes_on_the_results": {"notes": ["The free electrons' plasma energy is 3.70 eV (4.1 across c and 2.7 along c). The plasmon is given for light polarised across c, where the crystal conducts best. That polarisation's ε₁ first rises through zero at 0.79 eV, but with an ε₂ of 23 that is too damped to count as a plasmon. The lowest zero that is sharp, or has little loss, is the plasmon at 16.06 eV.", "Up to 8 eV, the mean ε₂ of the transitions between bands has a local peak of 29 at 2.1 eV. For light polarised across c, the ε₂ of the transitions between bands is already over 1 at 0.3 eV, the lowest energy that is looked at, so no onset is given. A clear window, in which it stays under 1 just above the plasmon, is looked for only where the plasmon lies under 5 eV.", "At 633 nm, depending on the polarisation, it reflects 56% across c and 53% along c, a contrast of 3 points.", "The absorption of a small sphere of it in water has no strong, clear peak between 0.5 and 5 eV, but rises to 66 μm² per μm³ by 5 eV. The sphere's plasmon needs ε₁ near −3.5 and a small ε₂.", "From 3.51 eV to 3.86 eV, ε₁ is negative for one polarisation and positive for another, and that is the widest of several such stretches. But to count as hyperbolic it has to be larger in size than ε₂ in both, and no such range is 0.05 eV wide. Within that stretch it comes nearest at 3.68 eV, where ε is 1.5 + 11i across c and −2.1 + 14i along c.", "The remaining notes are on the crystal's structure and ground state.", "Another structure of this formula, one from OQMD in space group P4/nmm, lies 9 meV per atom below the crystal."]}, "run_times": {"this_property": ["r²SCAN single point with independent-particle optics (6 atoms, 588 k-points, 147-point k-mesh for the optics, 104 bands, k·p interpolation between the k-points): 51 s on 4 vCPUs (AMD EPYC)."]}}